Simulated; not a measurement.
{"material": "amorphous Hf₆₀Y₃₄Si₆ oxide", "nominal_atomic_percent": {"Hf": 21.2, "O": 64.66, "Si": 2.12, "Y": 12.01}, "how_its_cells_were_made": "The learned potential PET-MAD-S 1.6 cooled 6 melts of about 99 atoms (starting temperature 4200 to 4500 K) at 92 to 99 K/ps, with its pressure corrected to DFT's, to 45% of their starting temperature, and then to 300 K in a few ps. VASP, in r²SCAN+rVV10 without spin, then relaxed each glass's atoms and volume at 0 K. Springs kept the hot anions from pairing. So fast a quench leaves more disorder than a real glass has, and the composition may really crystallise or unmix.", "cell": "Number 1 of 6. One cell's values scatter about the glass's.", "atoms_in_the_cell": {"Hf": 21, "O": 64, "Si": 2, "Y": 12}, "structure": {"method": "A learned potential's quench, last relaxed in r²SCAN+rVV10 by our DFT code.", "cubic_cell_side_angstrom": 10.867, "positions_angstrom": {"Hf": [[4.72, 7.92, 2.8], [0.62, 8.2, 7.25], [6.42, 7.94, 6.06], [0.39, 4.85, 6.0], [1.49, 6.0, 2.35], [0.22, 1.03, 6.26], [1.56, 9.1, 3.99], [8.74, 6.5, 7.84], [6.24, 1.66, 8.63], [0.52, 3.07, 1.23], [7.83, 1.84, 5.75], [10.36, 0.68, 3.08], [3.13, 2.65, 7.05], [6.81, 4.28, 10.35], [5.47, 10.55, 0.29], [7.14, 10.0, 3.23], [9.71, 2.83, 8.89], [2.61, 0.31, 1.8], [4.16, 5.29, 8.54], [6.21, 4.66, 5.09], [9.12, 6.94, 4.06]], "O": [[10.46, 7.33, 8.77], [2.87, 6.29, 9.62], [4.02, 4.59, 6.59], [6.67, 3.19, 6.6], [3.81, 1.88, 2.1], [1.55, 6.14, 7.14], [9.88, 5.04, 4.69], [2.24, 4.16, 1.61], [4.53, 7.13, 7.58], [2.68, 3.76, 8.82], [3.73, 1.98, 5.27], [4.46, 1.35, 7.79], [6.72, 10.75, 9.64], [5.63, 1.81, 10.71], [5.85, 6.43, 1.94], [1.6, 1.61, 0.27], [5.26, 6.68, 4.86], [5.45, 9.13, 4.24], [3.76, 9.34, 1.56], [3.47, 6.55, 1.35], [0.32, 10.54, 4.8], [10.11, 4.72, 7.78], [10.84, 3.77, 10.27], [8.79, 7.18, 2.07], [2.02, 8.47, 5.83], [0.96, 9.39, 10.59], [9.61, 1.7, 4.61], [8.03, 5.76, 9.64], [6.3, 0.51, 2.04], [0.22, 7.57, 3.33], [1.81, 5.2, 4.4], [6.73, 0.42, 4.77], [7.79, 8.29, 7.67], [7.21, 3.01, 4.1], [7.59, 5.6, 3.94], [4.82, 8.82, 9.74], [1.24, 3.01, 5.9], [9.62, 2.16, 7.0], [5.33, 3.71, 9.04], [3.02, 10.47, 3.8], [2.63, 8.94, 8.4], [4.81, 4.11, 3.75], [7.47, 3.94, 1.28], [10.74, 10.09, 7.47], [3.53, 0.25, 10.7], [8.73, 8.86, 10.59], [1.8, 1.14, 7.47], [9.71, 2.15, 1.85], [9.03, 10.12, 2.62], [6.29, 8.93, 1.62], [4.87, 4.15, 0.84], [7.49, 0.67, 7.38], [0.86, 10.1, 2.26], [2.85, 7.51, 3.52], [5.07, 9.4, 6.99], [10.73, 4.78, 2.18], [10.07, 7.2, 6.16], [10.14, 1.0, 9.43], [5.48, 6.06, 10.3], [7.17, 6.06, 6.58], [7.87, 8.41, 4.7], [7.83, 2.87, 9.34], [0.91, 6.86, 0.63], [1.25, 1.79, 2.86]], "Si": [[4.26, 8.65, 8.22], [4.79, 5.75, 0.92]], "Y": [[1.36, 0.17, 9.41], [10.35, 8.6, 1.17], [2.8, 3.2, 3.74], [5.87, 2.66, 2.31], [8.86, 3.95, 3.0], [7.4, 7.38, 0.43], [2.74, 8.21, 10.71], [0.85, 5.61, 9.44], [8.66, 10.08, 8.79], [3.59, 2.64, 10.68], [3.19, 6.52, 5.57], [4.59, 0.03, 5.39]]}}, "density": {"method": "The volume that VASP's r²SCAN+rVV10 gave after the learned potential's quench.", "known_error": "It was 4% from the measured density (root mean square) in 45 oxide glasses and dense films.", "g_per_cm3": 7.63}, "thermal_conductivity": {"method": "Calculated by the harmonic theory of Allen and Feldman, in r²SCAN+rVV10 without spin, by our plane-wave PAW DFT code. That relaxed the cell's atoms again at its volume, to 0.003 eV/Å, and found its force constants by perturbation theory, at 500 eV and Γ. They were interpolated to 4×4×4 wavevectors, with the long-ranged forces of the Born charges. A mode's diffusivity sums its couplings to the others by the heat flux, and we gave that sum's delta function a Gaussian's standard deviation of 1.1 meV, which is four spacings of the lower half of the modes. The modes have Bose–Einstein statistics, and the structure is frozen at every temperature. Anharmonicity, the long free paths of sound waves, any electrons' heat and a film's interfaces are left out.", "known_error": "It usually reads low, and it failed its check on films. For about 55 bulk oxide glasses at room temperature, it gave a median 0.8 of the measured value, and 0.65 to 1.1 for eight in ten. About a quarter of those were measured as diffusivities, which we multiplied by our own heat capacities. For 19 oxide and nitride films the median was 0.8 too, but that range was 0.5 to 1.6, and it predicted the changes between one laboratory's films no better than assuming none. In–Zn and In–Ga–Zn oxides read 0.45 to 0.75, and no oxide of Hf or Zr could be checked. Other temperatures are nearly unchecked, and the cold values can be much lower still, as Si₃N₄'s was at 100 K.", "cautions": ["Some of these results are doubtful; see the notes after them."], "at_300_k_w_per_m_k": 0.816, "along_x_y_and_z_at_300_k_w_per_m_k": [0.823, 0.817, 0.808], "by_temperature_w_per_m_k": {"100 K": 0.41, "150 K": 0.565, "200 K": 0.679, "250 K": 0.759, "300 K": 0.816, "400 K": 0.886, "500 K": 0.924, "600 K": 0.947}, "notes_on_the_results": {"cautions": ["In this cell, the Bragg reflections are near or over our limit for a glass, so there may be some crystalline order."]}}, "dielectric_response": {"method": "Perturbation theory in r²SCAN+rVV10 by our DFT code, on a shifted 2×2×2 mesh, with the ions' part from the harmonic modes at Γ. One soft mode can dominate that part in a cell.", "known_error": "These weren't themselves checked against measurements. In 356 oxide cells both constants were a median 2% above those of a method in VASP, whose static constant erred by about 25% against measured oxides. That one was 1.6 to 1.8 times too high for five of nine films with much La or Zr, and only 0.4 to 0.6 of the four highest measured constants, those of Nb₂O₅, SrTa₂O₆, LaLuO₃ and a bismuth borate.", "electronic_dielectric_constant": 4.05, "static_dielectric_constant": 18.7, "mean_born_charges_e": {"Hf": 4.82, "O": -2.41, "Si": 3.33, "Y": 3.86}}, "run_times": ["r²SCAN+rVV10 relaxation, perturbation theory with a field and Allen–Feldman sums in our DFT code (99 atoms): 778 s on 16 vCPUs (AMD EPYC)."]}